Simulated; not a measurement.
{"formula": "YbS", "space_group": "Fm-3m", "property": "electron–phonon coupling and superconductivity", "method": {"name": "An attempt at harmonic phonons and their coupling to the electrons by linear response in r²SCAN, without spin–orbit coupling, and then at the isotropic Eliashberg equations, with an assumed μ* of 0.13, the conventional value (arXiv:cond-mat/9604124), which we take at the phonons' root mean square energy", "program": "dft", "known_error": "In our tests on 39 superconductors it gave 0.3 to 5.5 times the measured transition temperature, and typically 1.3 times, on 20 its λ was typically 1.5 times the value inferred from experiment, and a few metals that hardly superconduct, or don't, got transitions of up to 12 K, but no crystal in those tests has f electrons among its bands. Those runs had passed the checks that this one failed."}, "notes": ["The DFT code relaxed the crystal again in r²SCAN, where its volume is the same. Linear response gave its harmonic phonons and their coupling to the electrons, on a mesh that stands for a supercell 16 Å wide. The electrons' smearing of 0.4 eV, with which the phonons were calculated, can hide a weak charge-density wave. For the sums over the Fermi surface, the phonons and their coupling were interpolated onto a much denser mesh.", "The remaining notes are on the crystal's structure and ground state.", "r²SCAN binds trivalent Yb too weakly, by about 0.6 eV for each Yb atom beyond its usual error, and divalent YbCl₂ by 0.4, in our tests against measurement."], "caution": "Some of these results are doubtful; see the notes after them.", "values": {"electron_phonon_coupling_lambda": null, "superconducting_temperature_K": null}, "structure": {"cell": {"a": 5.558}, "sites": [["Yb", "4a", 0, 0, 0], ["S", "4b", 0.5, 0.5, 0.5]], "relaxed_in": "r²SCAN", "starting_structure": "a measured one from the Crystallography Open Database"}, "ground_state": {"method": "r²SCAN", "program": "dft", "energy_above_hull_meV_per_atom": 0, "magnetic_order": "none"}, "notes_on_the_results": {"notes": ["No value is given. It is a semimetal or a poor metal, with a plasma energy of 1.3 eV in r²SCAN, whose few carriers depend too much on the functional and the mesh.", "The run's numbers follow all the same. They may be far off.", "Coupling: λ = 0.02, with 0.44 states per eV per atom at r²SCAN's Fermi level. The density of states is averaged over much less than 0.1 eV, and a mean over that range differs from it. The phonons that couple have a logarithmic mean of 21.5 meV and a root mean square of 27.1 meV, so λ⟨ω²⟩ = 14 meV². That product goes inversely as the mass of the atoms that move, so it weighs light atoms most, and compares the strength of scattering only between crystals of like masses. The highest phonon is 35.2 meV.", "Phonons under 30.0 meV give half of λ. By wavevector, the 5% of the zone that couples most strongly gives half. The three lowest of the 6 branches give 20%. By the atoms that move, Yb gives 0.00 and S gives 0.01.", "Transition: the isotropic Eliashberg equations give none down to 0.1 K with an assumed repulsion of μ* = 0.13, or even 0.10.", "The coupling makes the electrons 1 + λ = 1.02 times as heavy, and with that their heat capacity over the temperature is γ = 2.13 mJ/(mol K²) per formula unit. The bands alone give a plasma energy of E = 1.3 eV and a Fermi speed of v = 0.18 × 10⁶ m/s, in the mean over directions. With no isotropic transition, no gap, penetration depth or coherence length is given.", "With an eighth of the points on the mesh for the Fermi surface, λ comes out 9% higher. That is usually mostly the coarser mesh's own error, and no error bar. The full mesh's density of states is within 3% of the converged one. The phonons' own mesh wasn't refined. The usual correction of the interpolated phonons, from a finer mesh of k-points, couldn't be had, so they are interpolated plainly, which can put λ a fifth or more off.", "r²SCAN treats the f electrons of Yb as ordinary band electrons, which is wrong where they are nearly localised. Their repulsion, which is left out, makes them heavier, and can break pairs or bind them without phonons, so the real heat capacity and transition may be quite different. Semilocal functionals put Yb's filled 4f levels too high, which makes metals of some of its compounds that are really insulators, and this may be one. Spin–orbit coupling is left out, which may matter with Yb.", "The remaining notes are on the crystal's structure and ground state.", "Its volume ends 6% smaller than in the measured structure from which it began, which is beyond the usual error.", "r²SCAN puts ytterbium's filled 4f states too high, which often closes a gap. In that functional the crystal's electrons nearly fill whole bands, so the real one may well be a semiconductor.", "Spin–orbit coupling takes the ground state's density of states at the Fermi level from 0.51 to 1.00 per eV per atom. So large a change may come from a sharp peak, and is then unreliable."]}, "run_times": {"this_property": ["r²SCAN single point (2 atoms, 6×6×6 k-mesh): 3 s on 4 vCPUs (Intel Xeon).", "r²SCAN relaxation, 2 runs (2 atoms, 2 steps): 5 s (13×13×13 k-mesh) and 7 s (17×17×17 k-mesh) on 4 vCPUs.", "r²SCAN DFPT electron–phonon coupling with its ground state, Boltzmann resistivity and Eliashberg equations (2 atoms, 12×12×12 k-mesh, 4×4×4 q-mesh, 30×30×30 fine k- and q-mesh): 35 min on 16 vCPUs (Intel Xeon).", "Together these used 9.3 vCPU-hours."]}}